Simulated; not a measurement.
{"formula": "MgPdF6", "space_group": "R-3", "property": "lattice thermal conductivity", "of": {"temperature_K": 300}, "method": {"name": "the phonons' Boltzmann equation with three-phonon, four-phonon and isotope scattering, and wave-like tunnelling between branches, on forces from r²SCAN", "program": "The DFT code, phono3py 4.13 and FourPhonon 1.3, with our own scripts for the force constants", "known_error": "In our test of r²SCAN near 300 K on 44 crystals that are bonded in three dimensions, it lay typically 13% above single crystals' measured values and 50% above polycrystals', and one in ten was off by a factor of 2."}, "notes": ["The crystal is taken as perfectly ordered, and any mixing of its elements on one kind of site, as in a solid solution, would usually lower the conductivity, and greatly if their masses differ widely.", "The conductivity is a mean over directions, for the perfect lattice as it is at 0 K, whether or not that survives to this temperature.", "The force constants were fitted to the forces in 170 randomly displaced supercells, with Born charges found by perturbation theory with r²SCAN.", "The strongest bonds set the cubic forces' share, which says little of a loosely held atom.", "The carriers' medians are weighted by the heat that each mode carries, and that of the free path needn't be the product of the other two. These medians follow whichever modes still carry the heat, so more scattering can raise them.", "Branches are counted from the lowest at each wavevector.", "The phonons' mesh has 1,089 wavevectors, and a listed mode's share of the heat is that of all its equivalent wavevectors together. The modes nearest Γ also stand for the longer waves that the mesh misses, so their shares, and those of the lowest frequencies, depend on the mesh.", "Tunnelling between branches is in the conductivity, and is left out of the shares of the heat and of the medians.", "The grains' walls are taken to scatter every phonon. The values by axis within one grain have the bulk crystal's tunnelling.", "Wavevectors q are in the reciprocal axes of the conventional cell.", "The remaining notes are on the crystal's structure and ground state.", "In our tests on compounds of Rh, Ir, Pd, Pt or Au with oxygen or a halogen, the gap in r²SCAN was typically 30 to 50% narrower than HSE06's, which may itself be too wide."], "values": {"conductivity_W_per_m_K": 10, "conductivity_by_axis_W_per_m_K": {"a": 9.0, "b": 9.0, "c": 13}, "isotopically_pure_conductivity_W_per_m_K": 10, "conductivity_in_100_nm_grains_W_per_m_K": 7.2, "conductivity_by_axis_within_one_100_nm_grain_W_per_m_K": {"a": 6.4, "b": 6.4, "c": 8.8}, "frequency_below_which_heat_is_carried_in_100_nm_grains_cm-1": {"50%": 77, "90%": 220}, "percent_of_heat_by_the_lowest_three_branches_in_100_nm_grains": 83, "lattice_thermal_diffusivity_mm2_per_s": 3.8, "isochoric_heat_capacity_MJ_per_m3_K": 2.76, "heat_carriers": {"median_free_path_nm": 40, "median_speed_km_per_s": 3.2, "median_lifetime_ps": 12, "percent_of_heat_capacity_that_carries_half_the_heat": 1.9}, "frequency_below_which_heat_is_carried_cm-1": {"50%": 67, "90%": 153}, "percent_of_heat_by_frequency_cm-1": {"0 to 50": 30, "50 to 100": 52, "100 to 150": 8, "150 to 200": 2, "200 to 250": 2, "250 to 300": 2, "over 300": 3}, "percent_of_heat_by_branch": {"1": 39, "2": 32, "3": 18, "4": 0, "5": 1, "6": 3, "7 to 24": 8}, "modes_that_carry_the_most_heat": [{"branch": 2, "at": "q = (1/11, 0, 0)", "equivalent_wavevectors": 6, "frequency_cm-1": 21, "speed_km_per_s": 4.2, "lifetime_ps": 47, "percent_of_heat": 3.2}, {"branch": 1, "at": "q = (1/11, 0, 0)", "equivalent_wavevectors": 6, "frequency_cm-1": 20, "speed_km_per_s": 3.7, "lifetime_ps": 56, "percent_of_heat": 2.9}, {"branch": 3, "at": "q = (1/11, 0, 0)", "equivalent_wavevectors": 6, "frequency_cm-1": 32, "speed_km_per_s": 5.3, "lifetime_ps": 19, "percent_of_heat": 2.0}, {"branch": 2, "at": "q = (0, 1/11, 1/3)", "equivalent_wavevectors": 6, "frequency_cm-1": 27, "speed_km_per_s": 3.3, "lifetime_ps": 42, "percent_of_heat": 1.8}, {"branch": 3, "at": "q = (1/11, 0, 1/3)", "equivalent_wavevectors": 6, "frequency_cm-1": 51, "speed_km_per_s": 4.7, "lifetime_ps": 18, "percent_of_heat": 1.5}, {"branch": 1, "at": "q = (1/11, 0, 1/3)", "equivalent_wavevectors": 6, "frequency_cm-1": 23, "speed_km_per_s": 2.2, "lifetime_ps": 81, "percent_of_heat": 1.5}, {"branch": 3, "at": "q = (0, 0, 1/3)", "equivalent_wavevectors": 2, "frequency_cm-1": 39, "speed_km_per_s": 4.7, "lifetime_ps": 37, "percent_of_heat": 1.4}, {"branch": 3, "at": "q = (0, 1/11, 1/3)", "equivalent_wavevectors": 6, "frequency_cm-1": 59, "speed_km_per_s": 5.2, "lifetime_ps": 12, "percent_of_heat": 1.2}], "heat_capacity_weighted_anharmonic_linewidth_percent_of_frequency": 1.8, "cubic_forces_at_classical_thermal_displacements_percent_of_harmonic": 16, "four_phonon_percent_of_heat_carrying_phonons_scattering": 9, "tunnelling_percent_of_conductivity": 3}, "structure": {"cell": {"a": 4.953, "c": 13.546}, "sites": [["Mg", "3a", 0, 0, 0], ["Pd", "3b", 0, 0, 0.5], ["F", "18f", 0.009, 0.3634, 0.2488]], "relaxed_in": "r²SCAN", "starting_structure": "a measured one from the Crystallography Open Database"}, "ground_state": {"method": "r²SCAN", "program": "dft", "energy_above_hull_meV_per_atom": 0, "magnetic_order": "none"}, "notes_on_the_results": {"notes": ["The conductivity would be 10% higher without four-phonon scattering, and unchanged in the relaxation-time approximation.", "Our own correction for the longest sound waves, which phono3py's mesh samples poorly, gives 8% of the conductivity.", "Tunnelling isn't calculated again for the mean values without four-phonon scattering, with one isotope of each element and in grains, but is held at 0.32 W/(m K).", "By the fitted force constants, the lowest optical mode at Γ is 145 cm⁻¹, with 100% of its kinetic energy on F; and the lowest mode of the waves that double the cell, at q = (0, 1/2, 1), is 79 cm⁻¹, with 49% of its kinetic energy on Pd and 41% on F.", "A separate calculation of its harmonic spectrum, by frozen waves, found no imaginary mode at its own wavevectors."]}, "run_times": {"this_property": ["Drawing of randomly displaced supercells: 2 s on 4 vCPUs (AMD EPYC).", "r²SCAN single point, 174 runs: from 7 s (24 atoms, 9 k-points) to 24 s (40 atoms, 12 k-points) on 4 vCPUs (AMD EPYC), summing to 42 min.", "r²SCAN DFPT permittivity and Born charges with their ground state (8 atoms, 196 k-points, further k-points of its own for the field's response): 8 s on 16 vCPUs (AMD EPYC).", "phono3py and FourPhonon, phonon Boltzmann transport with three-phonon scattering and randomly sampled four-phonon processes, after a fit of force constants to given forces (8 atoms, 1,089 three-phonon q-points): 2.5 min on 16 vCPUs (Intel Xeon).", "Together these used 3.5 vCPU-hours."]}}